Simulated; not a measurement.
{"formula": "LiIn2CrCl6", "space_group": "Fm-3m", "property": "magnetic ground state among collinear orders", "method": {"name": "r²SCAN+U (U = 1 eV on Cr)", "program": "dft", "known_error": "On oxides and halides with a U in our tests, it told rightly whether a magnet has a net moment or is an antiferromagnet in 158 of 184, missed measured ordered moments by 0.3 μB on average, and gave an order to 10 of 11 that really have none. Its competing phases and elements may have used any of our builds. Put on one zero, their energies agreed within 0.13 meV per atom in nine of ten, but about one magnetic run in fifty ended in another state."}, "notes": ["The moments are spins alone, and a site's is that within a sphere whose radius is about 0.4 of its atom's shortest bond.", "In our tests on five chlorides and bromides, the gap in r²SCAN with a U was up to 1.5 eV too narrow."], "caution": "Some of these results are doubtful; see the notes after them.", "structure": {"cell": {"a": 9.813}, "sites": [["Li", "4a", 0, 0, 0], ["In", "8c", 0.25, 0.25, 0.25], ["Cr", "4b", 0.5, 0.5, 0.5], ["Cl", "24e", 0.2598, 0, 0]], "relaxed_in": "r²SCAN+U (U = 1 eV on Cr)", "starting_structure": "a calculated one from the Alexandria database"}, "values": {"magnetic_order": "antiferromagnetic", "kind_of_order_is_decided_in_this_method": true, "net_moment_μB_per_formula_unit": 0.0, "site_moments_μB": {"Cr": [2.72, -2.72]}, "list_of_orders": [{"order": "the ground state's order (spins opposed in 2/3 of the Cr–Cr pairs at 6.94 Å)", "energy_meV_per_magnetic_atom": -2.0}, {"order": "spins opposed in half of the Cr–Cr pairs at 6.94 Å", "energy_meV_per_magnetic_atom": -1.5}, {"order": "parallel spins", "energy_meV_per_magnetic_atom": 0}, {"order": "no moments", "energy_meV_per_magnetic_atom": 3417}]}, "ground_state": {"method": "r²SCAN+U", "program": "dft", "energy_above_hull_meV_per_atom": 38}, "notes_on_the_results": {"notes": ["By their coarse meshes of k-points, the list's energies can be several meV off.", "Spins are opposed in 2/3 of the Cr–Cr pairs at 6.94 Å and in none at 9.81 Å. The spins form alternating (100) layers, 4.9 Å apart. With its spins parallel, the net moment is 3.00 μB per formula unit, which counts the spin outside the spheres too.", "This is the lowest state found from four collinear starts. The list's distances and energies, per Cr, are from rougher runs with fewer k-points, on the structure relaxed from parallel spins. With the full k-points, and relaxed only where that promised a gain, this state lies 2.0 meV per Cr below parallel spins. Relaxing this order promised next to no gain, so its structure is the one to which the parallel start relaxed. In the list, the state at +3417 is a metal."]}}